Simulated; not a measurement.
{"formula": "Ti2Ni2GaSb", "space_group": "I-42d", "property": "Bader charges", "method": {"name": "r²SCAN, with Bader's analysis of the density", "program": "our DFT code", "known_error": "In our tests on over 100 crystals, our DFT code's and VASP's mean charges of an element differed by 0.01 e in the median, and by about 0.3 e at most, in perchlorates, where our DFT code's match a calculation with all the electrons."}, "notes": ["A Bader charge is not an oxidation state: in a salt it's usually smaller, and in an alloy it also counts how the atoms share the space.", "Our own script averages the atoms' charges, and gives any maximum of the density on a bond between two like atoms of a non-metal or metalloid to those atoms.", "The values leave out spin–orbit coupling.", "The remaining notes are on the crystal's structure and ground state.", "In an intermetallic compound, boride, carbide or silicide of a transition metal, the gap in r²SCAN can be too wide as well as too narrow."], "structure": {"cell": {"a": 5.783, "c": 11.537}, "sites": [["Ti", "8c", 0, 0, 0.2422], ["Ni", "8d", 0.2453, 0.25, 0.125], ["Ga", "4a", 0, 0, 0], ["Sb", "4b", 0, 0, 0.5]], "relaxed_in": "r²SCAN", "starting_structure": "a calculated one from the Open Quantum Materials Database"}, "values": {"mean_charges_e": {"Ti": 1.42, "Ni": -1.09, "Ga": -0.21, "Sb": -0.46}, "mean_basin_volumes_Å3": {"Ti": 10.8, "Ni": 16.4, "Ga": 17.8, "Sb": 24.1}}, "ground_state": {"method": "r²SCAN", "program": "our DFT code", "energy_above_hull_meV_per_atom": 0, "magnetic_order": "none"}, "run_times": {"this_property": ["Our DFT code, r²SCAN single point with Bader charges (12 atoms, 200 k-points): 33 s on 4 vCPUs (AMD EPYC)."]}}